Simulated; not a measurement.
{"formula": "Li2In2SiSe6", "space_group": "Cc", "property": "relaxed structure and ground state", "method": {"name": "LDA", "program": "dft", "in_general": "The crystal is relaxed with density functional theory in a plane-wave PAW code, using LDA, the local density approximation, with spin. DFT starts from a learned potential's guess (PET-MAD or PET-OMat) where that lies near the starting structure, and from the starting structure too where the guess goes far. A few collinear magnetic orders are tried wherever a moment survives, and the relaxation keeps the starting symmetry unless such an order lowers it. All this is at 0 K, for perfectly ordered crystals, without zero-point energy, spin–orbit coupling, a Hubbard U or long-range dispersion forces.", "caveats": ["Its PAW files were made for PBE, and in tests two programs' LDA formation energies typically differed by 0.01 eV per atom, and by 0.02 in oxides."]}, "structure": {"cell": {"a": 12.452, "b": 7.216, "c": 12.412, "beta": 110.36}, "sites": [["Li", "4a", 0, 0.1035, 0], ["Li", "4a", 0.2143, 0.3097, 0.6694], ["In", "4a", 0.0259, 0.4005, 0.3167], ["In", "4a", 0.3444, 0.0704, 0.0125], ["Si", "4a", 0.2779, 0.2324, 0.2542], ["Se", "4a", 0.0215, 0.2516, 0.5037], ["Se", "4a", 0.196, 0.2713, 0.0631], ["Se", "4a", 0.2046, 0.0251, 0.8024], ["Se", "4a", 0.2377, 0.4792, 0.3452], ["Se", "4a", 0.3972, 0.2396, 0.6236], ["Se", "4a", 0.4692, 0.2508, 0.3017]], "relaxed_in": "LDA", "starting_structure": "a measured one from the Crystallography Open Database", "before_relaxation": {"space_group": "Cc", "cell": {"a": 12.621, "b": 7.379, "c": 12.58, "beta": 109.7}, "sites": [["Li", "4a", 0, 0.099, 0], ["Li", "4a", 0.2094, 0.312, 0.6569], ["In", "4a", 0.0208, 0.4053, 0.3112], ["In", "4a", 0.3433, 0.0672, 0.0079], ["Si", "4a", 0.2745, 0.2318, 0.2524], ["Se", "4a", 0.0157, 0.2563, 0.4948], ["Se", "4a", 0.1995, 0.2632, 0.0634], ["Se", "4a", 0.2034, 0.0186, 0.8032], ["Se", "4a", 0.2287, 0.4793, 0.3331], ["Se", "4a", 0.3962, 0.2323, 0.6213], ["Se", "4a", 0.4631, 0.2473, 0.3029]]}}, "values": {"volume_Å3_per_atom": 23.77, "density_g_per_cm3": 4.73, "formation_energy_eV_per_atom": -0.733, "band_gap_eV": 1.38, "least_direct_gap_eV": 1.38, "magnetic_order": "none"}, "measured": ["Measured at an unlisted temperature: a = 12.621 Å, b = 7.379 Å, c = 12.580 Å and β = 109.70° (Yin et al., Inorganic Chemistry, 2012; COD 4329225). The relaxed volume is 5.2% smaller. In the measured cell, the relaxed fractional coordinates put every atom within 0.11 Å of its measured place."], "notes_on_the_results": {"notes": ["Relaxed Li₂In₂SiSe₆: space group Cc, 22 atoms in the primitive cell, 23.77 Å³ per atom, 4.73 g/cm³", "Neighbours: Li1 has 5 Se (3 at 2.58, 1 at 2.59 and 1 at 3.22 Å) [1 more Se at 3.84 Å]. Li2 has 5 Se (4 at 2.58 to 2.66 and 1 at 3.27 Å). In1 and In2 have 4 Se at 2.57 to 2.61 Å [InSe₄, with angles of 92 to 119°]. Si has 4 Se (1 at 2.24, 2 at 2.25 and 1 at 2.26 Å) [SiSe₄ tetrahedron, angles 103 to 118°]. Se1 has 2 In at 2.57 and 2.59 Å and 2 Li at 2.58 and 2.59 Å. Se2 and Se4 have 1 Si at 2.25 to 2.26 Å, 2 Li (1 at 2.59 and 1 at 3.22 to 3.27 Å) and 1 In at 2.59 to 2.60 Å. Se3 and Se6 have 1 Si at 2.24 to 2.25 Å, 1 In at 2.60 to 2.61 Å and 1 Li at 2.58 to 2.66 Å. Se5 has 2 Li at 2.58 Å and 2 In at 2.58 and 2.59 Å. The shortest Li–Si distance is 3.48 Å, In–Si 3.58 Å, In–In 3.86 Å and Li–In 3.92 Å.", "DFT ends in this structure both from the starting structure and from a learned potential's guess.", "Formation energy: −0.733 eV per atom, from bcc Li (space group Im-3m), tetragonal In (space group I4/mmm), Si (space group Fd-3m) and trigonal Se (space group P3_121).", "Magnetism: no moments survive from a start with parallel spins.", "Band gap (LDA): 1.38 eV, direct, at Γ."]}, "run_times": {"this_calculation": ["The learned potential PET-MAD, first guess at the structure, which DFT may not use (22 atoms): 19 s on 4 vCPUs (AMD EPYC).", "LDA single point, 3 runs (22 atoms): from 32 s (24 k-points, spin-polarised) to 41 s (75 k-points) on 4 vCPUs (AMD EPYC), summing to 1.8 min.", "LDA relaxation (22 atoms, 24 k-points, 7 steps): 26 s on 16 vCPUs (Intel Xeon).", "LDA relaxation (22 atoms, 15 k-points, 5 steps): 23 s on 4 vCPUs (AMD EPYC).", "LDA single point with band energies (22 atoms, 24 k-points, bands at 54 k-points): 22 s on 16 vCPUs (AMD EPYC).", "LDA single point with band energies (22 atoms, 24 k-points, bands at 5 k-points): 19 s on 4 vCPUs (AMD EPYC).", "Together these used 24 vCPU-minutes."]}}